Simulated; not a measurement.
{"formula": "Hf3TiO8", "space_group": "P-1", "property": "point defect", "of": {"defect": "Al on Hf's site", "site": ["Hf", "2i", 0.2154, 0.2859, 0.4804]}, "method": {"name": "HSE06 supercell at one k-point, with the atoms relaxed from where r²SCAN left them after a search in PBEsol, and corrected for its size, with r²SCAN's changes of energy in a larger supercell of 192 atoms", "program": "VASP 6.6.1, with our DFT code for the band gap and the permittivities, and pydefect 0.10.1 for the correction", "known_error": "Only two deep acceptors' levels were checked, which were 0.06 and 0.13 eV deeper than measured; those tests had no larger supercell and no relaxation in the hybrid."}, "notes": ["This Al has no valence electron left to give once the defect's charge is −1, so at +1 the further holes are on the host's atoms. Only the nearest neighbours are listed, so longer bonds may be left out. An element's sites are numbered in the order in which the structure lists them.", "In such a compound of Ti, HSE06's gap may be too wide as well as too narrow, and the levels' depths err with it.", "The remaining notes are on the crystal's structure and ground state.", "In a wide-gap oxide of Ti, V, Nb, Ta, Mo or W, the gap in r²SCAN is typically 0 to 15% below the measured edge of absorption, by our tests."], "values": {"host_band_gap_eV": 4.68, "stable_charges": [1, -1], "transition_levels": [{"charges": "+1/-1", "above_valence_band_eV": 1.34, "below_conduction_band_eV": 3.34}]}, "structure": {"cell": {"a": 5.044, "b": 5.26, "c": 10.203, "alpha": 90.66, "beta": 90.83, "gamma": 99.17}, "sites": [["Hf", "2i", 0.2154, 0.2859, 0.4804], ["Hf", "2i", 0.2183, 0.2916, 0.9786], ["Hf", "2i", 0.2201, 0.794, 0.7704], ["Ti", "2i", 0.2484, 0.7938, 0.2731], ["O", "2i", 0.0391, 0.0346, 0.6243], ["O", "2i", 0.0505, 0.0217, 0.1219], ["O", "2i", 0.0613, 0.533, 0.6248], ["O", "2i", 0.0633, 0.5293, 0.1342], ["O", "2i", 0.4273, 0.6471, 0.407], ["O", "2i", 0.426, 0.6567, 0.9168], ["O", "2i", 0.4337, 0.137, 0.3383], ["O", "2i", 0.4449, 0.16, 0.8323]], "relaxed_in": "r²SCAN", "starting_structure": "an ordered model of a disordered alloy, made by putting other elements into a structure from the Materials Project or the Crystallography Open Database and relaxing it with the learned potential PET-OMat"}, "ground_state": {"method": "r²SCAN", "program": "our DFT code", "energy_above_hull_meV_per_atom": 27, "magnetic_order": "none"}, "notes_on_the_results": {"notes": ["Charges from +1 to −1 were calculated, in a supercell of 96 atoms whose images lie 10.5 Å apart. There, at one mean-value k-point, away from Γ, VASP relaxed 106 defect structures with PBEsol, and then, with r²SCAN, the best at each charge that the defect held. A relaxation stops, often at its first step in the second functional, once it is predicted to gain under 4 meV more in the first or 8 meV in the second, and that gain is counted. One that runs out of steps may have up to 50 meV left. The size correction (after Kumagai and Oba) uses a static permittivity of 18 to 30 by axis. Each of three sites of Hf had its own search through the charges. The numbers here are for the site Hf1, on which the defect costs least in r²SCAN, to within 0.05 eV, at a charge of +1.", "VASP then relaxed the perfect cell and four of the defect's structures in HSE06, on the same lattice. The perfect cell's atoms moved by up to 0.02 Å, which gained 0.07 eV, and the defect's structures were given the same moves beforehand. The valence-band top is the perfect cell's highest level, moved by r²SCAN's step from its k-point to the true top. The gap of 4.68 eV is HSE06's by our DFT code on r²SCAN's structure, plus the 0.09 eV by which relaxing widened it at the cell's k-point. These values leave out spin–orbit coupling, which hardly changes the ground state's gap.", "With r²SCAN, VASP also relaxed the states that are stable or nearly so in a larger supercell, of 192 atoms whose images lie 13.4 Å apart, and corrected them likewise. That changed their energies by +0.04 eV at +1, +0.02 eV at 0 and +0.04 eV at −1. HSE06 wasn't run in that cell, and its energies at those charges are given the same changes.", "As the Fermi level rises through the gap, the defect's charge goes from +1 to −1. (+1/−1) lies 1.34 eV above the valence-band top and 3.34 eV below the conduction-band bottom. It takes more than one electron at once (negative U), and there the charge 0 lies 0.43 eV higher.", "Counting from the valence-band top, the study from r²SCAN's energies, in HSE06's gap of 4.59 eV on r²SCAN's structure, has (+1/−1) at 1.13 eV.", "At a charge of −1, it has 6 O at 1.91 to 2.05 Å, where Hf had 7 O at 2.06 to 2.20 Å (of which 1 O is now 2.78 Å away). At a charge of +1, it has 6 O at 1.85 to 1.98 Å, where Hf had 7 O at 2.06 to 2.20 Å (of which 1 O is now 2.70 Å away), and lies 0.4 Å off the site, and one O atom has moved 1.0 Å off its site, and two O have formed a bond of 1.47 Å.", "The defect's own relaxation in HSE06 gained 0.04 eV at +1, 0.03 eV at 0 and 0.01 eV at −1.", "The following capture's numbers are only for information, and aren't settled, since one of its two states isn't counted as stable. At a charge of 0 the defect can capture an electron from the conduction-band bottom, which frees 3.77 eV. The atoms then move, by 2.9 amu^½ Å in mass-weighted distance, and give 1.42 eV to phonons, so the emission peaks at 2.35 eV. Of that relaxation, 0.32 eV is the correction for the cell's size, mostly for the ions' polarisation beyond it. The motion and its forces are only those within the cell. By the forces that set off that motion, the phonons' mean energy is 53 meV, and so the Huang–Rhys factor is 27. That makes the band 0.65 eV wide at half its height in the cold, and 0.74 eV at 300 K. The two states' parabolas cross 0.97 eV up, which is the classical barrier to capture without light. Any error in HSE06's gap passes into these energies. This capture is at the level (0/−1), 0.91 eV above the valence-band top and 3.77 eV below the conduction-band bottom. That isn't among the levels above, since the state at a charge of 0 misses being stable by 0.43 eV where it comes nearest. In that state, with one unpaired electron and 79% of the atoms' spin on one O, it has 6 O at 1.89 to 2.08 Å, where Hf had 7 O at 2.06 to 2.20 Å (of which 1 O is now 2.89 Å away), and lies 0.3 Å off the site.", "The levels on the other sites are only for information, and are from r²SCAN's energies in the first supercell, counted from HSE06's valence-band top. On Hf3 it costs 0.05 eV less in mid-gap, and has (+3/+2) at 0.38 eV; (+2/0) at 0.99 eV; (0/−1) at 1.06 eV. On Hf2 it costs 0.21 eV more in mid-gap, and has (+1/−1) at 1.16 eV, though that isn't settled. On Hf2 the levels aren't settled, since at a charge of −1 a run didn't finish or didn't settle. So a lower state on another site may have been missed."]}, "run_times": {"this_property": ["Our DFT code, r²SCAN single point (24 atoms, 40 k-points): 21 s on 4 vCPUs (Intel Xeon 6975P-C).", "Our DFT code, HSE06 single point with band energies (24 atoms, 18 k-points, bands at 7 k-points): 2.8 min on 16 vCPUs (AMD EPYC).", "Our DFT code, r²SCAN single point with band energies (24 atoms, 72 k-points, bands at 4 k-points): 32 s on 4 vCPUs (Intel Xeon 6975P-C).", "Our DFT code, r²SCAN DFPT Γ-point phonons, permittivity and Born charges with their ground state (24 atoms, 40 k-points, further k-points of its own for the field's response): 3.3 min on 16 vCPUs (Intel Xeon).", "pydefect, finite-size charge corrections, 140 runs: 2 to 8 s each on 4 vCPUs, summing to 7.0 min.", "Its runs, timed or not, include those on the perfect crystal, and the semilocal search for the defect's structures."]}}